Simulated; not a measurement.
{"material": "amorphous Ga₀.₉Be₀.₁O₁.₀₅N₀.₂₆ on GaN", "family": "amorphous insulators on GaN and silicon carbide", "design": {"channel": "GaN", "host": "Ga", "guest": "Be", "share": 0.1, "nitrogen": 0.2}, "what": "band alignment of amorphous Ga₀.₉Be₀.₁O₁.₀₅N₀.₂₆ on GaN(0001)", "method": "The line-up is the mean of 10 stacks in r²SCAN, and the insulator's edges are the median of 6 vibrating cells in dielectric-dependent PBE0. All were quenched with the learned potential PET-MAD. The channel's edges are HSE06's, with spin–orbit coupling. The code is our DFT code, but for the channel's lattice and spin–orbit shift and the permittivity, which are VASP's. The interfaces are abrupt, with no interlayer. A stack has a gap if r²SCAN gives it over 0.3 eV at its one k-point. The others are averaged in, and the barriers are unsound if they are the majority. The optical permittivity is from r²SCAN in VASP.", "check_against_measurements": {"summary": "Barriers for holes were compared with 18 photoemission values from three groups, mostly of simple oxides on GaN. A change of insulator within one group's values was 0.63 eV off, against 1.03 eV for predicting no change, but among the metal oxides alone it was hardly better than predicting no change. Barriers for electrons failed the same check (1.6 eV off, no better than no change), and oxynitrides, the interface's own dipole and the other properties are unchecked.", "properties": {"barrier for holes": {"bar": "missed, with an error in a change of 0.63 eV, where 0.5 was allowed and predicting no change gives 1.03", "least_change_taken_as_resolved": "0.65 eV"}}, "failed": {"barrier for electrons": "an error in a change of 1.63 eV, against a bar of 0.50 and 1.60 for predicting no change"}}, "known_limit": "Against 12 measured cases on GaN and SiC, ten of this method's conduction edges were within about 0.8 eV, as often high as low. MgO's was about 3 eV too low, and that of an oxide of Al and Ti 1.5 eV too high. So a change in the barrier for electrons between insulators was no better than predicting none.", "caveats": ["By our own rule, a cell is partly crystallised if its cations' strongest Bragg peak is over half a perfect crystal's. Glassy ones have 0.15 to 0.4 of it, and some lie between.", "The hybrid's gaps of these glasses can miss those of real films by about 2 eV either way. Silica's is 9.9 eV against a measured 8.9 (Afanas'ev and Stesmans, 2000), and MgO's barriers on GaN are 2.3 eV for holes and 0.1 for electrons, against a measured 1.2 and 2.8 (Supardan and colleagues, 2019)."], "against_photoemission": "This very pair wasn't compared. In the check's Ga₂O₃ on GaN, the insulator's conduction edge over the channel's valence edge is 0.38 eV below one group's measured value, and the barrier for holes is within 0.1 eV of one group's measured value. Nitrogen moves the valence edge, and this design may miss by another amount.", "percent_of_stacks_with_a_gap": 100.0, "channel_gap_ev": 3.154, "values": {"electron_barrier_ev": 0.547, "hole_barrier_ev": 0.338, "insulator_gap_ev": 4.04, "density_g_cm3": 4.863, "optical_permittivity": 3.739}, "standard_errors_of_sampling": {"electron_barrier_ev": 0.075, "hole_barrier_ev": 0.086, "insulator_gap_ev": 0.073, "density_g_cm3": 0.072, "optical_permittivity": 0.044}, "partly_crystallised_but_counted_with_the_rest": {"stacks": "0 of 10", "cells_of_the_glass": "0 of 6"}, "definitions": "The barrier for holes is the channel's valence edge less the insulator's, and that for electrons is the insulator's conduction edge less the channel's. By our own rule, the glass's valence edge passes over one filled level for every 20 anions, which in oxides usually puts it 0.2 to 0.7 eV under the highest, and with nitrogen can put it further. Its conduction edge passes over up to as many empty levels that are spread over fewer than ten atoms.", "run_times": ["r²SCAN and HSE06 on the channel's crystal in our DFT code (4 atoms): 11 s on 16 vCPUs (Intel Xeon).", "melt, quench and vibrations of the glass with PET-MAD, 6 runs (132 atoms): 1,112 to 2,345 s each on 4 vCPUs (AMD EPYC, Intel Xeon).", "r²SCAN relaxation of the glass in our DFT code, 6 runs (132 atoms): 238 to 666 s each on 16 vCPUs (AMD EPYC).", "levels of the glass in our DFT code, once with HSE06 and twice with dielectric-dependent PBE0, 6 runs (132 atoms): 430 to 1,389 s each on 16 vCPUs (AMD EPYC, Intel Xeon).", "melt and quench of the insulator on the channel with PET-MAD, 10 runs (313 atoms): 888 to 1,749 s each on 16 vCPUs (AMD EPYC, Intel Xeon).", "r²SCAN relaxation of the stack in our DFT code, 10 runs (403 atoms): 403 to 1,010 s each on 16 vCPUs (AMD EPYC, Intel Xeon)."]}